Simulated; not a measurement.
{"formula": "HfSnO4", "space_group": "Cmmm", "property": "surface energy and band edges", "of": {"face": "(0 1 0)", "termination": "O, with HfSnO2 at 1.32 Å beneath it as cut"}, "method": {"name": "r²SCAN on a slab, with HSE06 for the band edges that are marked so", "program": "dft", "known_error": "In our tests on ten faces, ionisation energies were on average 0.4 eV off in HSE06 and 0.8 in r²SCAN, and up to 1.1 and 1.7 too low (MgO), and seven faces' affinities 0.3 and 0.4 eV off on average, and up to 0.9 and 1.2; the surface energy is untested."}, "notes": ["The band edges are the crystal's own, and leave out the face's states in the gap.", "The cut breaks 9.2 Hf–O (2.09 Å) bonds per nm², for the two new faces together.", "The slab is bare and stoichiometric. A learned potential (PET-OMat) chose its cut and starting positions, from which r²SCAN relaxed it, with its middle held. A reconstruction may have been missed.", "The values leave out spin–orbit coupling.", "The remaining notes are on the crystal's structure and ground state.", "The gap in r²SCAN is typically 20 to 30% too narrow, by our tests."], "structure": {"cell": {"a": 6.779, "b": 6.831, "c": 3.201}, "sites": [["Hf", "2a", 0, 0, 0], ["Sn", "2c", 0.5, 0, 0.5], ["O", "4h", 0.1957, 0, 0.5], ["O", "4i", 0, 0.3062, 0]], "relaxed_in": "r²SCAN", "starting_structure": "a calculated one, made by putting other elements into a structure from the Materials Project or the Crystallography Open Database and relaxing it with the learned potential PET-OMat", "slab": {"atoms": 42, "thickness_A": 23.9, "surface_cell": {"a": 3.2, "b": 6.78, "gamma": 90.0}}}, "values": {"surface_energy_J_per_m2": 1.39, "ionisation_energy_eV": 8.33, "electron_affinity_eV": 5.29, "ionisation_energy_hse06_eV": 9.14, "electron_affinity_hse06_eV": 5.02, "gap_at_face_eV": 2.21, "filled_surface_states_above_valence_top_eV": 0.84, "tensile_surface_stress_averaged_over_directions_N_per_m": 1.0, "outer_atoms_move_out_from_slab_middle_A": {"O": 0.06}}, "ground_state": {"method": "r²SCAN", "program": "dft", "energy_above_hull_meV_per_atom": 26, "magnetic_order": "none"}, "run_times": {"this_property": ["The learned potential PET-OMat, first guess at the structure, which DFT may not use (6 atoms): 8 s on 4 vCPUs (AMD EPYC).", "The learned potential PET-OMat, screening and relaxations of candidate slabs, 3 runs (at most 128 atoms): from 48 s (1 face) to 3.5 min (13 faces) on 16 vCPUs (AMD EPYC), summing to 5.2 min.", "r²SCAN relaxation in a fixed cell, 3 runs (cell with vacuum, 5 steps): from 20 s (30 atoms, 15 k-points) to 27 s (18 atoms, 20 k-points) on 4 vCPUs, summing to 69 s.", "r²SCAN relaxation in a fixed cell, 3 runs (cell with vacuum): from 27 s (42 atoms, 15 k-points, 7 steps) to 32 s (30 atoms, 20 k-points, 5 steps) on 16 vCPUs (AMD EPYC), summing to 86 s.", "r²SCAN single point, 11 runs: from 2 s (6 atoms, 175 k-points) to 59 s (42 atoms, 21 k-points, cell with vacuum) on 4 vCPUs, summing to 4.3 min.", "r²SCAN single point, 2 runs (30 atoms, 35 k-points, cell with vacuum): 28 to 30 s each on 16 vCPUs (AMD EPYC).", "r²SCAN single point with band energies, 3 runs (cell with vacuum): from 35 s (42 atoms, 21 k-points, bands at 28 k-points) to 38 s (30 atoms, 35 k-points, bands at 37 k-points) on 16 vCPUs (AMD EPYC), summing to 1.8 min.", "r²SCAN single point with band energies, 2 runs (6 atoms, bands at 1 k-point): 5 s (64 k-points) and 8 s (108 k-points) on 4 vCPUs (AMD EPYC).", "HSE06 single point (6 atoms, 64 k-points): 5 s on 16 vCPUs (AMD EPYC).", "HSE06 single point, 3 runs (cell with vacuum): from 85 s (18 atoms, 12 k-points) to 4.5 min (30 atoms, 8 k-points) on 16 vCPUs (AMD EPYC), summing to 10 min.", "Together these used 5.7 vCPU-hours.", "These runs were for 3 cuts of its faces together."]}}